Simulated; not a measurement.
{"formula": "ZnInPS", "space_group": "R3m", "property": "point defect", "of": {"defect": "In on Zn's site"}, "method": {"name": "HSE06 supercell at one k-point, with the atoms held where r²SCAN left them after a search in PBEsol, and corrected for its size", "program": "VASP 6.6.1, with our DFT code for the band gap and the permittivities, and pydefect 0.10.1 for the correction"}, "notes": ["Charges from +1 to −1 were calculated, in a supercell of 48 atoms whose images lie 10.6 Å apart. There, at one mean-value k-point, away from Γ, VASP relaxed eleven defect structures with PBEsol, and then, with r²SCAN, the best at each charge that the defect held. A relaxation stops, often at its first step in the second functional, once it is predicted to gain under 4 meV more in the first or 8 meV in the second, and that gain is counted. One that runs out of steps may have up to 50 meV left. The size correction (after Kumagai and Oba) uses a static permittivity of 10.3 to 11.5 by axis.", "Only the nearest neighbours are listed, so longer bonds may be left out.", "The remaining notes are on the crystal's structure and ground state.", "The gap in r²SCAN is typically 20 to 30% too narrow, by our tests."], "caution": "Some of these results are doubtful; see the notes after them.", "values": {"host_band_gap_eV": 1.69, "stable_charges": [1, -1], "further_charges_may_be_stable": true, "transition_levels": [{"charges": "+1/-1", "above_valence_band_eV": 1.67, "below_conduction_band_eV": 0.02}]}, "structure": {"cell": {"a": 4.033, "c": 19.538}, "sites": [["Zn", "3a", 0, 0, 0], ["In", "3a", 0, 0, 0.4977], ["P", "3a", 0, 0, 0.1196], ["S", "3a", 0, 0, 0.6279]], "relaxed_in": "r²SCAN", "starting_structure": "a calculated one from the Alexandria database"}, "ground_state": {"method": "r²SCAN", "program": "our DFT code", "energy_above_hull_meV_per_atom": 67, "magnetic_order": "none"}, "notes_on_the_results": {"notes": ["VASP then ran HSE06 on four of the defect's structures and on the perfect cell, with the atoms held. Those are the states that were stable in r²SCAN or might become so, and the hybrid hasn't tested any other charge. The valence-band top is the perfect cell's highest level, moved by r²SCAN's step from its k-point to the true top, and the gap of 1.7 eV is HSE06's by our DFT code.", "As the Fermi level rises through the gap, the defect's charge goes from +1 to −1. (+1/−1) lies 1.67 eV above the valence-band top and 0.02 eV below the conduction-band bottom. It takes more than one electron at once, but there the charge 0 lies 0.00 eV higher by a hydrogen-like estimate, so near that a negative U isn't shown.", "Counting from the valence-band top, the study from r²SCAN's energies, in the same gap, has (+1/0) at 1.44 eV; (0/−1) unsettled at 1.69 eV. That study's energy at a charge of 0 isn't plain r²SCAN's, whose self-interaction tends to spread a carrier. The trapped electron's energy is taken from its orbital, as calculated in the same structure without that carrier. Not all of that study's levels are settled.", "At a charge of +1, it has 1 P at 2.48 Å and 3 S at 2.55 Å, where Zn had 1 P at 2.34 Å and 3 S at 2.45 Å. At a charge of −1, it has 1 P at 2.79 Å and 3 S at 2.83 Å, where Zn had 1 P at 2.34 Å and 3 S at 2.45 Å, and lies 0.7 Å off the site.", "A charge of 0 came out stable in r²SCAN, and here its energy is only an estimate, so the level that skips it may be false.", "The level (+1/−1) lies so near the conduction-band bottom that the charge −1 may not be stable."], "on_the_method": {"known_error": "This sort of defect wasn't checked systematically, but donors' levels deeper than 0.1 eV were 0.3 eV from measured ones on average, and anion vacancies' 0.5 eV."}}, "run_times": {"this_property": ["Our DFT code, r²SCAN single point (4 atoms, 108 k-points): 3 s on 4 vCPUs (AMD EPYC).", "Our DFT code, HSE06 single point (4 atoms, 196 k-points): 11 s on 16 vCPUs (AMD EPYC).", "Our DFT code, r²SCAN single point with band energies (4 atoms, 196 k-points, bands at 4 k-points): 3 s on 4 vCPUs (AMD EPYC).", "Our DFT code, r²SCAN DFPT Γ-point phonons, permittivity and Born charges with their ground state (4 atoms, 256 k-points, 864-point k-mesh for the density and further k-points of its own for the field's response): 21 s on 16 vCPUs (AMD EPYC).", "pydefect, finite-size charge corrections, 18 runs: 2 to 4 s each on 4 vCPUs (AMD EPYC), summing to 50 s.", "Its runs, timed or not, include those on the perfect crystal, and the semilocal search for the defect's structures."]}}